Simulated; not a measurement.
{"formula": "HgIn2Te4", "space_group": "I-42m", "property": "the thermal expansion, the Grüneisen parameter, and the volume and bulk modulus when warm", "method": {"name": "quasi-harmonic phonons, starting from the crystal as relaxed in r²SCAN+rVV10", "program": "The DFT code; the learned potential PET-OMAD; the learned potential PET-MAD; the learned potential PET-OMat", "settings": {"functional": "r2SCAN", "axes": false}, "run_in": "r²SCAN+rVV10", "by_quantity": ["bulk modulus: r²SCAN+rVV10, Reuss's bound at 300 K", "Grüneisen parameter: r²SCAN+rVV10, quasi-harmonic to first order, at 300 K", "heat capacity: r²SCAN+rVV10, quasi-harmonic to first order, at constant pressure, with the electrons' part, if any, at 300 K", "linear thermal expansion: r²SCAN+rVV10, quasi-harmonic to first order, at 300 K; a mean over directions", "mean linear thermal expansion: r²SCAN+rVV10, quasi-harmonic to first order; a mean over directions"], "in_general": "Phonons at a few wavevectors are calculated with the crystal pulled and pushed, after relaxing it in the chosen functional. Grüneisen's relation gives the expansion, at the volume of 0 K. Further anharmonicity and magnetic disorder are left out. For 50 simple crystals at 300 K, PBEsol and r²SCAN were typically 5–10% off measurement, and one time in ten a quarter off (Adachi, 2009; Corruccini and Gniewek, 1961; others). The DFT code gives the forces and stresses. Our own scripts take the compliance and the phonons by finite differences, and sum over the modes. Learned potentials, on structures that they relaxed, usually guide the choice of wavevectors and swelling.", "caveats": ["Learned potentials only chose its wavevectors and screened its stability.", "This first-order formula was chosen here over the full quasi-harmonic one because it matched measured expansions better, and this crystal may have been among those compared.", "Two orderings of Hg and In have been reported. This is the one in I-42m, and the one in I-4 is calculated apart."]}, "caution": "Some of these results are doubtful; see the notes after them.", "structure": {"cell": {"a": 6.217, "c": 12.663}, "sites": [["Hg", "2a", 0, 0, 0], ["In", "4d", 0, 0.5, 0.25], ["Te", "8i", 0.2794, 0.2794, 0.1131]], "relaxed_in": "r²SCAN+rVV10", "starting_structure": "a guess, made by ordering Hg and In as in a defect stannite, in the cell of an entry of the Crystallography Open Database"}, "values": {"mean_linear_thermal_expansion_at_300_K_by_r²SCAN+rVV10_in_10⁻⁶/K": 9.1, "mean_linear_thermal_expansion_from_300_to_1000_K_by_r²SCAN+rVV10_in_10⁻⁶/K": 9.3, "mean_Grüneisen_parameter_at_300_K_by_r²SCAN+rVV10": 0.71, "thermal_pressure_coefficient_at_300_K_by_r²SCAN+rVV10_in_MPa/K": 0.81, "Reuss_bulk_modulus_at_300_K_by_r²SCAN+rVV10_in_GPa": "28.9 (and 30.2 at 0 K without vibrations)", "heat_capacity_at_constant_pressure_at_300_K_by_r²SCAN+rVV10_in_J/(K·mol_of_atoms)": 24.5, "volume_at_300_K_with_vibrations_by_r²SCAN+rVV10_in_Å³_per_atom": "35.26 (and 34.96 without them)", "mean_linear_thermal_expansion_at_300_K_in_the_full_quasi-harmonic_approximation_by_r²SCAN+rVV10_in_10⁻⁶/K": 9.5, "share_of_the_positive_part_of_the_expansion_at_300_K_that_modes_with_a_negative_Grüneisen_parameter_cancel_by_r²SCAN+rVV10_in_%": 1}, "notes_on_the_results": {"notes": ["Thermal expansion, quasi-harmonic to first order, in the DFT code with r²SCAN+rVV10. The phonons are frozen waves at 3 special wavevectors, in supercells of up to 28 atoms, with the crystal pulled and pushed by up to 0.8%. As a check, another set that samples the zone more coarsely (3 special wavevectors, in supercells of up to 28 atoms) gives a mean coefficient of 8.8 × 10⁻⁶/K and a mean Grüneisen parameter of 0.68. Both sets were chosen by the learned potentials PET-OMAD and PET-MAD, which give 13.8 and 9.9 × 10⁻⁶/K for the mean coefficient, on structures that the potentials relaxed and DFT didn't.", "At 300 K the mean linear coefficient is 9.1 × 10⁻⁶/K. The mean coefficient is 7.2 at 100 K, 8.8 at 200 K, 9.2 at 400 K, 9.3 at 500 K, 9.3 at 700 K, 9.4 at 1000 K and 9.4 at 1300 K, and averages 9.3 from 300 to 1000 K. The modes and the stiffness are kept as at 0 K, so a real crystal's coefficient usually rises further when hot.", "At 300 K the coefficient is the mean Grüneisen parameter, 0.71, times the heat capacity, 1.15 J/(K cm³), over three times the bulk modulus, 29.8 GPa by Reuss's bound, all at the volume that zero-point motion gives at 0 K. The first two multiply to the thermal pressure coefficient, by which the pressure rises at fixed volume: 0.81 MPa/K. The full quasi-harmonic approximation, which lets the crystal soften as it swells and here, as a simplification, takes each frequency as a straight line in the strain, gives 9.5 × 10⁻⁶/K, and in insulators tends to overshoot.", "The lowest third of the modes, at 38 cm⁻¹ on average and with 45% of their kinetic energy on Te, have a Grüneisen parameter of 0.32, and add 1.4 × 10⁻⁶/K to the mean coefficient. For the middle third (101 cm⁻¹, 77% on Te) those are 0.87 and 3.7, and for the highest (160 cm⁻¹, 50% on Te) 0.94 and 3.9. In the coarser set of wavevectors the parameters differ from these by up to 0.13, and the frequencies by up to 1%. Modes with a negative Grüneisen parameter cancel 1% of what the rest adds. In the coarser set that share is 10%.", "Zero-point motion changes the static crystal's volume by +0.24%, and warming to 300 K by a further +0.63%, which makes 35.26 Å³ per atom. That takes the bulk modulus from the static crystal's 30.2 GPa to 28.9. The heat capacity at 300 K is 24.4 J/(K·mol of atoms) at constant volume, and 24.5 at constant pressure.", "The calculated modes' frequencies follow, in cm⁻¹ at the volume of 0 K, with each one's Grüneisen parameter under an even pressure in brackets. At q = (1/4, 0, 1/4), which stands for 25.0% of the zone: 19 (0.80), 25 (0.87), 32 (1.09), 44 (0.04), 44 (0.01), 46 (0.58), 50 (0.27), 61 (0.08), 65 (0.31), 99 (1.47), 111 (0.84), 118 (1.01), 121 (1.04), 129 (1.05), 131 (1.02), 156 (0.94), 158 (0.90), 161 (0.91), 167 (0.85), 171 (1.13), 178 (0.74). At q = (1/4, 0, 3/4), which stands for 25.0% of the zone: 25 (0.35), 31 (0.58), 34 (0.05), 43 (−0.08), 44 (0.63), 48 (−0.44), 54 (1.44), 61 (−0.12), 64 (0.60), 102 (1.28), 110 (0.98), 114 (0.77), 123 (1.20), 128 (1.04), 130 (1.04), 155 (0.95), 158 (0.97), 160 (0.87), 165 (0.90), 168 (1.07), 183 (0.74). At q = (1/2, 1/4, 1/4), which stands for 50.0% of the zone: 27 (0.21), 30 (0.05), 31 (0.39), 42 (−0.02), 44 (−0.01), 46 (0.17), 49 (0.62), 62 (0.30), 70 (1.07), 105 (1.05), 109 (1.10), 117 (0.97), 118 (0.83), 129 (1.07), 131 (1.09), 156 (0.93), 158 (0.91), 160 (0.96), 164 (0.89), 172 (0.92), 177 (0.92). Here q is in the reciprocal axes of the conventional cell.", "In DFT the crystal is stable at the wavevectors that were calculated, near the volume that zero-point motion gives it, and hasn't been tested elsewhere. It is stable throughout the zone in the learned potentials PET-OMAD, PET-MAD and PET-OMat, on structures that the potentials relaxed and DFT didn't. Left out are defects, melting and other changes of phase, and any anharmonicity beyond the modes' shift with strain."]}, "run_times": {"this_calculation": ["The learned potential PET-OMAD, relaxation, and quasi-harmonic phonons in supercells (7-atom unit cell): 55 s on 4 vCPUs (AMD EPYC).", "The learned potential PET-MAD, relaxation, and quasi-harmonic phonons in supercells (7-atom unit cell): 69 s on 4 vCPUs (AMD EPYC).", "The learned potential PET-OMat, relaxation, and quasi-harmonic phonons in supercells (7-atom unit cell): 52 s on 4 vCPUs (AMD EPYC).", "r²SCAN+rVV10 single point, 12 runs (7 atoms, 200 k-points): 66 s to 2.9 min each on 4 vCPUs, summing to 26 min.", "r²SCAN+rVV10 single point, 112 runs (28 atoms): from 2.0 min (60 k-points) to 8.2 min (72 k-points) on 16 vCPUs, summing to 7.2 h.", "Together these used 118 vCPU-hours."]}}